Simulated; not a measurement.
{"formula": "InN", "space_group": "P6_3mc", "property": "point defect", "of": {"defect": "Sn on In's site"}, "method": {"name": "r²SCAN supercell at one k-point, searched from several starting structures in PBEsol, corrected for its size, and set against HSE06's band edges, with the energies of the states that are stable or nearly so from a larger supercell of 140 atoms", "program": "VASP 6.6.1, with our DFT code for the band edges and the permittivity, and pydefect 0.10.1 for the correction", "known_error": "Twenty donors' levels were 0.15 eV from measured ones on average, but the seven deeper than 0.1 eV were 0.4 off and the worst 1.4; formation energies were 0.5 eV off for Schottky and Frenkel pairs, nearly all in halides, and a like calculation of neutral oxygen vacancies was 0.8 eV off; those tests had no larger supercell and no host whose gap r²SCAN closes."}, "notes": ["Charges from +1 to −1 were calculated, in a supercell of 72 atoms whose images lie 10.6 Å apart. There, at one mean-value k-point, away from Γ, VASP relaxed eight defect structures with PBEsol, and then, with r²SCAN, the best at each charge that the defect held. A relaxation stops, often at its first step in the second functional, once it is predicted to gain under 4 meV more in the first or 8 meV in the second, and that gain is counted. One that runs out of steps may have up to 50 meV left. The size correction (after Kumagai and Oba) uses a static permittivity of 13.3 to 15.8 by axis, from our DFT code's perturbation theory with r²SCAN. That functional gives this crystal a direct gap of only 0.07 eV, so the permittivity is a rough one, from a coarse k-mesh that avoids the points of high symmetry."], "caution": "Some of these results are doubtful; see the notes after them.", "structure": {"cell": {"a": 3.548, "c": 5.722}, "sites": [["In", "2b", "1/3", "2/3", 0], ["N", "2b", "1/3", "2/3", 0.3794]], "relaxed_in": "r²SCAN", "starting_structure": "a measured one from the Crystallography Open Database"}, "values": {"host_band_gap_eV": 0.67, "stable_charges": [1, 0], "further_charges_may_be_stable": true, "transition_levels": [{"charges": "+1/0", "above_valence_band_eV": 0.67, "below_conduction_band_eV": 0.0, "kind": "shallow donor"}], "formation_energy_with_fermi_level_at_valence_band_top_eV": {"+1": -1.41, "0": -0.74}, "formation_energy_with_fermi_level_in_mid_gap_eV": -1.07, "growth_for_these_energies": {"chemical_potentials_from_elements_at_0_K_eV": {"Sn": 0.0, "In": 0.0}, "in_equilibrium_with": ["elemental In", "elemental Sn"]}}, "ground_state": {"method": "r²SCAN", "program": "our DFT code", "energy_above_hull_meV_per_atom": 0, "magnetic_order": "none"}, "notes_on_the_results": {"notes": ["Its formation energy is below zero at every Fermi level, so either the crystal takes up this defect in bulk, or a competing phase that would limit it isn't listed.", "Aligned by the mean electrostatic potential, HSE06's valence-band top lies 0.47 eV below r²SCAN's, and its conduction-band bottom 0.12 eV above r²SCAN's, whose gap is 0.08 eV with the supercell's settings. Unless it is said below, a deep level stays put while those edges move, so its depth changes by that edge's shift.", "With r²SCAN, VASP also relaxed the states that are stable or nearly so in a larger supercell, of 140 atoms whose images lie 13.6 Å apart, and corrected them likewise. That changed their energies by −0.03 eV at +1. The results include those changes, while the structures and any other state's energy are the first cell's. Counting from the valence-band top, the first cell alone gave (+1/0) shallow, under 0.01 eV from the conduction-band bottom by a hydrogen-like model.", "The level (+1/0) is shallow: no deeper state of its electron was found by a search that began in PBEsol, and a hydrogen-like model with a calculated band mass of 0.062 free-electron masses binds it by under 0.01 eV.", "At a charge of +1, it has 4 N at 2.09 Å, where In had 4 N at 2.16 Å.", "By these energies the crystal can't form from N₂ at 1000 K and 1 bar (−1.03 eV for N), so the growth that needs the least of that gas is taken, whether or not it is the best.", "A DX centre isn't ruled out, since the search has missed that deep state of charge −1 in other such donors. With so narrow a gap in r²SCAN the bands are far from parabolic, so the band mass is rough, and so is a shallow level's depth. Only the nearest neighbours are listed, so longer bonds may be left out.", "The remaining notes are on the crystal's structure and ground state.", "In r²SCAN, a gap as narrow as this crystal's is often half the real one, or less."]}, "run_times": {"this_property": ["Our DFT code, r²SCAN single point, 2 runs (4 atoms): 3 s (196 k-points) and 9 s (4,332 k-points) on 4 vCPUs (AMD EPYC).", "Our DFT code, HSE06 single point with band energies, 2 runs (4 atoms, 320 k-points): 15 s (bands at 1 k-point) and 22 s (bands at 3 k-points) on 16 vCPUs (AMD EPYC).", "Our DFT code, r²SCAN single point with band energies (4 atoms, 320 k-points, bands at 4 k-points): 4 s on 4 vCPUs (AMD EPYC).", "Our DFT code, r²SCAN DFPT permittivity and Born charges with their ground state (4 atoms, 144 k-points): 38 s on 4 vCPUs (AMD EPYC).", "Our DFT code, r²SCAN DFPT Γ-point phonons with their ground state (4 atoms, 144 k-points): 2.7 min on 4 vCPUs (AMD EPYC).", "pydefect, finite-size charge corrections, 8 runs: 2 to 3 s each on 4 vCPUs (AMD EPYC), summing to 18 s.", "Its runs, timed or not, include those on the perfect crystal, and any on an element, but not those behind its hull of competing phases."]}}